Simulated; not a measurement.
{"formula": "Rh2ZnSn4", "space_group": "R-3m", "property": "Bader charges", "method": {"name": "r²SCAN, with Bader's analysis of the density", "program": "our DFT code", "known_error": "In our tests on over 100 crystals, our DFT code's and VASP's mean charges of an element differed by 0.01 e in the median, and by about 0.3 e at most, in perchlorates, where our DFT code's match a calculation with all the electrons."}, "notes": ["Sites are numbered by element in the order of the structure's list, and are given only where an element's atoms differ by 0.05 e or more.", "A Bader charge is not an oxidation state: in a salt it's usually smaller, and in an alloy it also counts how the atoms share the space.", "Our own script averages the atoms' charges, and gives any maximum of the density on a bond between two like atoms of a non-metal or metalloid to those atoms.", "Electrons between the atoms, as in an electride, count as an atom's unless the density has a maximum there.", "The values leave out spin–orbit coupling.", "The remaining notes are on the crystal's structure and ground state.", "r²SCAN puts grey tin, the reference for Sn, about 0.1 eV per atom too far below white tin, the metal (against the real difference in Mehl et al., arXiv:2010.07168). So a metal's formation energy can be about 0.1 eV too high for each Sn atom, as our fit to measured intermetallics also finds, with a wide scatter. That changes its energy above the hull only where elemental Sn is a competing phase."], "values": {"mean_charges_e": {"Rh": -0.97, "Zn": 0.18, "Sn": 0.44}, "charges_of_unlike_sites_e": {"Sn1": 0.5, "Sn2": 0.38}, "mean_basin_volumes_Å3": {"Rh": 20.5, "Zn": 16.1, "Sn": 22.2}}, "structure": {"cell": {"a": 4.337, "c": 26.846}, "sites": [["Rh", "6c", 0, 0, 0.0955], ["Zn", "3a", 0, 0, 0], ["Sn", "6c", 0, 0, 0.2], ["Sn", "6c", 0, 0, 0.3895]], "relaxed_in": "r²SCAN", "starting_structure": "a calculated one from the Alexandria database"}, "ground_state": {"method": "r²SCAN", "program": "our DFT code", "energy_above_hull_meV_per_atom": 41, "magnetic_order": "none"}, "run_times": {"this_property": ["Our DFT code, r²SCAN single point with Bader charges (7 atoms, 722 k-points): 20 s on 4 vCPUs (AMD EPYC)."]}}